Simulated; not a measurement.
{"formula": "MnNbF6", "space_group": "Fm-3m", "property": "surface energy and band edges", "of": {"face": "(2 1 0)", "termination": "F (out of MnNbF4), with F at 0.93 Å, MnNbF3 (out of MnNbF4) at 1.80 Å and F at 2.66 Å beneath it as cut"}, "method": {"name": "r²SCAN+U (U = 1.7 eV on Mn) on a slab", "program": "dft"}, "notes": ["The cut isn't flat, but goes round some atoms.", "The cut breaks 8.0 Mn–F (2.08 to 2.17 Å) bonds per nm², for the two new faces together.", "With a U, the d or f electrons at a face may have several states, and no other was sought.", "The slab is bare and stoichiometric. A learned potential (PET-OMat) chose its cut and starting positions, from which r²SCAN+U relaxed it.", "The remaining notes are on the crystal's structure and ground state.", "r²SCAN+U can choose the wrong magnetic order, or give one to a crystal that really has none."], "caution": "Some of these results are doubtful; see the notes after them.", "structure": {"cell": {"a": 8.183}, "sites": [["Mn", "4a", 0, 0, 0], ["Nb", "4b", 0.5, 0.5, 0.5], ["F", "24e", 0.2576, 0, 0]], "relaxed_in": "r²SCAN+U (U = 1.7 eV on Mn)", "starting_structure": "a calculated one from the Materials Cloud three-dimensional crystals database, as copied in the data set Massive Atomic Diversity", "slab": {"atoms": 48, "thickness_A": 11.0, "surface_cell": {"a": 8.17, "b": 10.03, "gamma": 66.0}}}, "values": {"surface_energy_J_per_m2": null, "ionisation_energy_eV": null, "electron_affinity_eV": null}, "ground_state": {"method": "r²SCAN+U", "program": "dft", "energy_above_hull_meV_per_atom": 7, "magnetic_order": "antiferromagnetic"}, "notes_on_the_results": {"notes": ["More than 3.5 Å below the face, neighbouring atoms move 0.5 Å against each other as the slab relaxes, so it may no longer be a piece of this crystal. So its figures are unreliable, and none is given as a value.", "The remaining notes are on the crystal's structure and ground state.", "The crystal lies 7 meV per atom above another structure of this formula, a measured one (COD 1507759) in space group R-3.", "In its magnetic order, a distortion strains the crystal by up to 0.2% and shifts atoms by up to 0.05 Å, which is averaged out in the structure that is given.", "The crystal has moments on Nb, which has no U, and in our tests on such compounds the gap in r²SCAN+U was typically a third of HSE06's."], "on_the_method": {"known_error": "None applies, since it gives no value."}}, "run_times": {"this_property": ["The learned potential PET-OMat, first guess at the structure, which DFT may not use (16 atoms): 11 s on 4 vCPUs (AMD EPYC).", "The learned potential PET-OMat, screening and relaxations of candidate slabs, 3 runs (at most 96 atoms): from 2.6 min (1 face) to 5.5 min (8 faces) on 16 vCPUs, summing to 11 min.", "r²SCAN+U relaxation in a fixed cell, 5 runs (spin-polarised, cell with vacuum): from 42 s (32 atoms, 16 k-points, 8 steps) to 19 min (80 atoms, 16 k-points, 8 steps) on 16 vCPUs (AMD EPYC), summing to 41 min.", "r²SCAN+U single point, 4 runs (spin-polarised): from 24 s (32 atoms, 25 k-points, cell with vacuum) to 3.3 min (16 atoms, 810 k-points) on 16 vCPUs (AMD EPYC), summing to 6.4 min.", "r²SCAN+U single point, 3 runs (spin-polarised): from 17 s (16 atoms, 5×5×5 k-mesh) to 77 s (16 atoms, 160 k-points) on 4 vCPUs (AMD EPYC), summing to 2.6 min.", "r²SCAN+U single point (80 atoms, 30 k-points, spin-polarised, cell with vacuum): 8.0 min on 32 vCPUs (AMD EPYC).", "r²SCAN+U single point with band energies (48 atoms, 25 k-points, bands at 17 k-points, spin-polarised, cell with vacuum): 55 s on 16 vCPUs (AMD EPYC).", "r²SCAN+U single point with band energies, 2 runs (16 atoms, bands at 1 k-point, spin-polarised): 14 s (32 k-points) and 16 s (64 k-points) on 4 vCPUs (AMD EPYC).", "HSE06 single point (16 atoms, 32 k-points, spin-polarised): 19 s on 16 vCPUs (AMD EPYC).", "HSE06 single point (32 atoms, 9 k-points, spin-polarised, cell with vacuum): 29 min on 16 vCPUs (AMD EPYC).", "Together these used 28 vCPU-hours.", "These runs were for 3 cuts of its faces together."]}}